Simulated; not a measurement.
{"defect": "a vacancy of As", "place": "9.6 Å into the In₀.₅Ga₀.₅As from interface 2, the (001) interface of InP under In₀.₅Ga₀.₅As", "stack": "In₀.₅Ga₀.₅As on InP(001)", "series": ["the As vacancy in a stack of In₀.₅Ga₀.₅As on InP(001), by its depth at interface 1, the (001) interface of In₀.₅Ga₀.₅As under InP"], "model": "The clean cell has 192 atoms and is 11.8 × 11.8 Å in the plane. It repeats 19 Å of In₀.₅Ga₀.₅As and 16 Å of InP, with no vacuum. The cell is a coherent (001) superlattice of 19 Å of In₀.₅Ga₀.₅As and 16 Å of InP, with InP's r²SCAN lattice constant in the plane (a = 5.907 Å). The In₀.₅Ga₀.₅As is stretched by 0.3%. An alloy is ordered, so that each site's four neighbours have their sublattice's mean composition, and its band edges differ somewhat from a random one's. Both interfaces have In–As bonds. It was built from the ideal lattices, and r²SCAN relaxed its atoms and its period.", "method": "Plane-wave PAW DFT in our DFT code, with waves that fade out about a cutoff of 510 eV and end at 561, the one k-point (¼, ¼, ¼) and 0.01 eV of Gaussian smearing. The meta-GGA r²SCAN and the screened hybrid HSE06 each relaxed all the atoms, at a fixed lattice. The learned potential PET-MAD, which knows no charge, relaxed 70 starts near this site and proposed 22 forms. Rough neutral single points, and then the relaxed states' orbitals, suggested which charges could be stable with the Fermi level between about -0.2 and 1.2 eV on HSE06's scale below. No charge past ±4 was tried, nor past ±2 in a cell that differs from the clean one only by an O atom or an added H. r²SCAN relaxed the likeliest forms, and some that were built by rule, with the charge +3, +2, +1, 0, −1, −2, −3 or −4. In each charge that it held, it also relaxed any new form among the lowest two that another learned potential found from those forms and 32 or more distortions. That search had two rounds, whose starts and forms are counted together, repeats included. The second had more and other distortions, and handed up to twice as many forms to r²SCAN. HSE06 relaxed the lowest of them and further starts, with the charge +3, +2, +1, 0, −1, −2 or −3. Each charge's lowest state was then solved again, in every functional, with a free spin and a search for lower electronic states. A charge counts only if it stays at the defect. Its periodic images are removed by this study's own solution of Komsa and Pasquarello's model, with a Gaussian charge and a fitted dipole between layers of calculated permittivity, lined up at the far atoms. As a check, HSE06 relaxed each state again in a cell of twice the area, without that search. A layer's band edges are calculated apart, in the same functional on a k-mesh, and lined up by the potential at its inner atoms. They are the bulk material's, and lack a thin layer's confinement, though a monolayer's are those of the lone sheet. A crystal's have r²SCAN's shift from spin–orbit coupling, which nothing else has, and a glass's lie in the tails of its bands. No energy has vibrations or temperature.", "known_errors": "Against 10 measured levels of dangling bonds at Si and SiC under SiO₂, HSE06 was 0.58 eV off on average (28% of the gap). That failed our check, as it did no better between like cases than predicting no change. On Si its +1/0 levels were on average 0.31 eV too low (28%), and its 0/−1 levels 0.13 eV too high (12%). On SiC those of a C adatom over a second-layer C, which may not be the measured centre, were 2.01 eV too high (62%). Against 46 measured levels of main-group defects in bulk crystals, placed in the middle of such stacks' channels, HSE06 gave a value for 43, and was 0.13 eV off on average (7% of the gap). That missed our marks, but beat predicting no change between like cases. Against 24 measured levels of transition metals placed likewise, HSE06 was 0.18 eV off on average (13% of the gap). That passed our check. Against 7 measured valence offsets of heterojunctions, HSE06 was 0.12 eV off on average (23% of their size). That missed our marks, but beat predicting no change between like cases. HSE06's isotropic hyperfine couplings were a median of 22% from 9 measured ones. That missed our marks, but beat predicting no change between like cases. This stack's HSE06 barrier for holes from In₀.₅Ga₀.₅As into InP, as a mean over its interfaces, is 0.11 eV (33%) over the median of 3 laboratories' measurements. A 4×4 k-mesh moved r²SCAN's formation energies of seven defects by up to 0.03 eV (about 1%) in a stack on Si that is 12 Å wide, and a Si vacancy's by 0.18 eV (about 5%) in one of 11 Å. The search for forms had one round unless the method says two, and it can miss a lower one, above all in a glass. After one round, a harder search put some charge over 0.1 eV lower in r²SCAN in 18 of 70 random defects, by 0.55 eV on average (19% of those formation energies) and up to 1.3. After two, a third round did so in 8 of 50 others, by 0.47 eV on average (23% of those formation energies) and up to 1.0. A state with fewer than two unpaired electrons had our DFT code's light search for lower electronic states, and its standard one lowered none of 180 such states. In 139 defects, VASP's r²SCAN levels on the same structures differed by 0.02 eV on average (0.8% of the first layer's HSE06 gap).", "notes": ["In HSE06's charge −3 a neighbouring In has moved into the vacant site and left its own, which makes another defect. So a level between such a charge and another joins two different defects.", "A cell of twice the area moves HSE06's energy of charge −1 by +0.27 eV and −3 by +0.21 eV, so the values aren't converged to better than that.", "At a level outside the gap of In₀.₅Ga₀.₅As, one of the two charges would in time give its carrier to those bands. It stays at the defect here, since this thin cell's gap is wider or its own atoms hold it."], "conventions": "Edges, levels and orbitals count from each functional's own valence edge of In₀.₅Ga₀.₅As, where that layer comes nearest to the defect. A formation energy has the Fermi level there, and exchanges atoms with grey As. A solid element has its r²SCAN structure, with rVV10 for As, a dense k-mesh, and no spin unless it's Cr, Mn, Fe, Co or Ni. Atoms keep their numbers in the clean stack. The near atoms' places count from the defect's centre, with z across the layers. Each is at its periodic image nearest that, so a bond may cross the cell's edge. An IAO charge is an atom's charge in our DFT code's intrinsic atomic orbitals. A distortion includes any shift of whole layers against each other, which so small a cell can exaggerate.", "the_site_in_the_clean_stack_in_HSE06": {"atoms": [{"atom": "As56", "bonds_angstrom": ["Ga 2.488", "Ga 2.488", "In 2.621", "In 2.622"], "bond_angles_degrees": [105.2, 108.8, 109.6, 109.6, 109.6, 113.6], "iao_charge": -0.17}], "distances_between_its_neighbours_angstrom": [4.15, 4.16, 4.17, 4.18, 4.18, 4.18]}, "band_edges_eV": {"HSE06": {"In₀.₅Ga₀.₅As": {"valence": 0.0, "conduction": 0.51}, "InP": {"valence": -0.46, "conduction": 0.86}}, "HISS": {"In₀.₅Ga₀.₅As": {"valence": 0.0, "conduction": 0.83}, "InP": {"valence": -0.5, "conduction": 1.2}}, "TASK": {"In₀.₅Ga₀.₅As": {"valence": 0.0, "conduction": 0.82}, "InP": {"valence": -0.47, "conduction": 1.32}}, "r²SCAN": {"In₀.₅Ga₀.₅As": {"valence": 0.0, "conduction": 0.19}, "InP": {"valence": -0.42, "conduction": 0.58}}, "G₀W₀ from HSE06, in the bulk crystal, on HSE06's scale, with no like correction to the defect's levels": {"known_error": "G₀W₀'s edges aren't shown to be better than the hybrids'. It has no vertex terms or vibrations, its gap of Si is 1.41 eV, or 26% over the 1.12 measured at room temperature, and a start from r²SCAN made seven crystals' gaps 6 to 15% narrower.", "In₀.₅Ga₀.₅As": {"valence": -0.54, "conduction": 0.13}, "InP": {"valence": -1.03, "conduction": 0.44}}}, "lowest held charges as the Fermi level rises through the gap of In₀.₅Ga₀.₅As": {"HSE06": ["+1"], "HISS": ["+1"], "TASK": ["+1", "−1"], "r²SCAN": ["+1"]}, "charge_transition_levels": [{"charges": "+3/+2", "eV": {"HSE06": 0.02, "HISS": 0.2, "TASK": -0.26}, "against In₀.₅Ga₀.₅As": {"in the gap": ["HSE06", "HISS"], "under the valence edge": ["TASK"]}, "in_HSE06": {"both_charges_can_be_the_lowest": false, "mass_weighted_distortion_angstrom_root_u": 10.0, "from the edges of In₀.₅Ga₀.₅As, eV": {"over_valence": 0.02, "under_conduction": 0.49}, "from the edges of InP, eV": {"over_valence": 0.49, "under_conduction": 0.83}, "at the fixed atoms of charge +3": {"vertical_level_eV": 0.53, "relaxation_energy_eV": 0.5}, "eV in a cell of twice the area": 0.05}}, {"charges": "+3/+1", "eV": {"HSE06": -0.26, "HISS": -0.09, "TASK": -0.52, "r²SCAN": -0.5}, "against In₀.₅Ga₀.₅As": {"under the valence edge": ["HSE06", "HISS", "TASK", "r²SCAN"]}, "in_HSE06": {"both_charges_can_be_the_lowest": true, "mass_weighted_distortion_angstrom_root_u": 18.1, "note": "The two charges differ in their bonds, so the distortion and any relaxation energy include that rebonding, which may have a barrier.", "from the edges of In₀.₅Ga₀.₅As, eV": {"over_valence": -0.26, "under_conduction": 0.78}, "from the edges of InP, eV": {"over_valence": 0.2, "under_conduction": 1.12}, "eV in a cell of twice the area": -0.24}}, {"charges": "+2/+1", "eV": {"HSE06": -0.55, "HISS": -0.37, "TASK": -0.78}, "against In₀.₅Ga₀.₅As": {"under the valence edge": ["HSE06", "HISS", "TASK"]}, "in_HSE06": {"both_charges_can_be_the_lowest": false, "note": "The two charges differ in their bonds, so the distortion and any relaxation energy include that rebonding, which may have a barrier.", "from the edges of In₀.₅Ga₀.₅As, eV": {"over_valence": -0.55, "under_conduction": 1.07}, "from the edges of InP, eV": {"over_valence": -0.09, "under_conduction": 1.41}, "at the fixed atoms of charge +2": {"vertical_level_eV": 0.13, "relaxation_energy_eV": 0.69}, "eV in a cell of twice the area": -0.54}}, {"charges": "+1/0", "eV": {"HSE06": 0.78, "HISS": 0.99, "TASK": 0.69, "r²SCAN": 0.51}, "against In₀.₅Ga₀.₅As": {"over the conduction edge": ["HSE06", "HISS", "r²SCAN"], "in the gap": ["TASK"]}, "in_HSE06": {"both_charges_can_be_the_lowest": false, "mass_weighted_distortion_angstrom_root_u": 6.0, "from the edges of In₀.₅Ga₀.₅As, eV": {"over_valence": 0.78, "under_conduction": -0.27}, "from the edges of InP, eV": {"over_valence": 1.24, "under_conduction": 0.08}, "at the fixed atoms of charge +1": {"vertical_level_eV": 1.2, "relaxation_energy_eV": 0.42}, "at the fixed atoms of charge 0": {"vertical_level_eV": 0.37, "relaxation_energy_eV": 0.41}, "eV in a cell of twice the area": 0.86}}, {"charges": "+1/−1", "eV": {"HSE06": 0.73, "HISS": 0.97, "TASK": 0.68, "r²SCAN": 0.49}, "against In₀.₅Ga₀.₅As": {"over the conduction edge": ["HSE06", "HISS", "r²SCAN"], "in the gap": ["TASK"]}, "in_HSE06": {"both_charges_can_be_the_lowest": true, "mass_weighted_distortion_angstrom_root_u": 12.1, "note": "The two charges differ in their bonds, so the distortion and any relaxation energy include that rebonding, which may have a barrier.", "from the edges of In₀.₅Ga₀.₅As, eV": {"over_valence": 0.73, "under_conduction": -0.22}, "from the edges of InP, eV": {"over_valence": 1.2, "under_conduction": 0.12}, "eV in a cell of twice the area": 0.85}}, {"charges": "0/−1", "eV": {"HSE06": 0.69, "HISS": 0.95, "TASK": 0.68, "r²SCAN": 0.46}, "against In₀.₅Ga₀.₅As": {"over the conduction edge": ["HSE06", "HISS", "r²SCAN"], "in the gap": ["TASK"]}, "in_HSE06": {"both_charges_can_be_the_lowest": false, "note": "The two charges differ in their bonds, so the distortion and any relaxation energy include that rebonding, which may have a barrier.", "from the edges of In₀.₅Ga₀.₅As, eV": {"over_valence": 0.69, "under_conduction": -0.17}, "from the edges of InP, eV": {"over_valence": 1.15, "under_conduction": 0.17}, "at the fixed atoms of charge 0": {"vertical_level_eV": 1.09, "relaxation_energy_eV": 0.4}, "at the fixed atoms of charge −1": {"vertical_level_eV": 0.39, "relaxation_energy_eV": 0.3}, "eV in a cell of twice the area": 0.83}}, {"charges": "−1/−2", "eV": {"HSE06": 1.15, "HISS": 1.41, "TASK": 1.1, "r²SCAN": 0.86}, "against In₀.₅Ga₀.₅As": {"over the conduction edge": ["HSE06", "HISS", "TASK", "r²SCAN"]}, "in_HSE06": {"both_charges_can_be_the_lowest": false, "note": "The two charges differ in their bonds, so the distortion and any relaxation energy include that rebonding, which may have a barrier.", "from the edges of In₀.₅Ga₀.₅As, eV": {"over_valence": 1.15, "under_conduction": -0.64}, "from the edges of InP, eV": {"over_valence": 1.61, "under_conduction": -0.29}, "at the fixed atoms of charge −2": {"vertical_level_eV": 0.66, "relaxation_energy_eV": 0.5}, "eV in a cell of twice the area": 1.0}}, {"charges": "−1/−3", "eV": {"HSE06": 1.05, "HISS": 1.26, "TASK": 1.02, "r²SCAN": 0.79}, "against In₀.₅Ga₀.₅As": {"over the conduction edge": ["HSE06", "HISS", "TASK", "r²SCAN"]}, "in_HSE06": {"both_charges_can_be_the_lowest": true, "mass_weighted_distortion_angstrom_root_u": 12.6, "note": "The two charges differ in their bonds, so the distortion and any relaxation energy include that rebonding, which may have a barrier.", "from the edges of In₀.₅Ga₀.₅As, eV": {"over_valence": 1.05, "under_conduction": -0.54}, "from the edges of InP, eV": {"over_valence": 1.52, "under_conduction": -0.19}, "eV in a cell of twice the area": 1.02}}, {"charges": "−2/−3", "eV": {"HSE06": 0.96, "HISS": 1.12, "TASK": 0.94, "r²SCAN": 0.73}, "against In₀.₅Ga₀.₅As": {"over the conduction edge": ["HSE06", "HISS", "TASK", "r²SCAN"]}, "in_HSE06": {"both_charges_can_be_the_lowest": false, "from the edges of In₀.₅Ga₀.₅As, eV": {"over_valence": 0.96, "under_conduction": -0.44}, "from the edges of InP, eV": {"over_valence": 1.42, "under_conduction": -0.1}, "at the fixed atoms of charge −2": {"vertical_level_eV": 1.19, "relaxation_energy_eV": 0.23}, "at the fixed atoms of charge −3": {"vertical_level_eV": 0.74, "relaxation_energy_eV": 0.21}, "eV in a cell of twice the area": 1.05}}], "U = E(q+1) + E(q−1) − 2E(q), in eV, by q": {"+2": {"HSE06": -0.58, "HISS": -0.57, "TASK": -0.52}, "+1": {"HSE06": 1.34, "HISS": 1.37, "TASK": 1.46}, "0": {"HSE06": -0.1, "HISS": -0.04, "TASK": 0.0, "r²SCAN": -0.06}, "−1": {"HSE06": 0.46, "HISS": 0.45, "TASK": 0.41, "r²SCAN": 0.4}, "−2": {"HSE06": -0.2, "HISS": -0.29, "TASK": -0.16, "r²SCAN": -0.12}}, "charge_states": [{"charge": "+3", "formation_energy_eV": {"HSE06": 2.63, "HISS": 2.51, "r²SCAN": 3.28}, "in_HSE06": {"net_spin_moment_mu_B": 0, "atoms": [{"atom": "Ga63", "bonds_angstrom": {"As71": 2.403, "As68": 2.413, "As51": 2.422}, "bond_angles_degrees": [117.7, 118.2, 120.9], "iao_charge": 0.24, "iao_charge_in_the_clean_stack": 0.11}, {"atom": "Ga48", "bonds_angstrom": {"As40": 2.405, "As36": 2.414, "As52": 2.421}, "bond_angles_degrees": [118.0, 118.0, 120.9], "iao_charge": 0.25, "iao_charge_in_the_clean_stack": 0.11}, {"atom": "In41", "bonds_angstrom": {"As34": 2.561, "As39": 2.566, "As49": 2.567}, "bond_angles_degrees": [115.8, 119.1, 119.6], "iao_charge": 0.38, "iao_charge_in_the_clean_stack": 0.24}, {"atom": "In58", "bonds_angstrom": {"As66": 2.563, "As72": 2.568, "As50": 2.572}, "bond_angles_degrees": [115.4, 119.0, 120.3], "iao_charge": 0.37, "iao_charge_in_the_clean_stack": 0.24}], "distances_across_the_defect_angstrom": {"In41–In58": 4.98, "Ga63–In58": 5.07, "Ga48–In41": 5.09, "Ga63–In41": 5.09, "Ga48–In58": 5.11, "Ga63–Ga48": 5.24}, "largest_move_of_a_host_atom_angstrom": {"within 5 Å": 0.62, "beyond": 0.13}, "localised_orbitals": [{"eV": 0.54, "spin": "both", "filling": 0.0, "share_on_the_near_atoms": 0.68, "largest_shares": {"In58": 0.17, "In41": 0.14, "Ga63": 0.12, "Ga48": 0.08}}, {"eV": 1.26, "spin": "both", "filling": 0.0, "share_on_the_near_atoms": 0.46, "largest_shares": {"Ga48": 0.17, "In41": 0.08, "In44": 0.03, "As52": 0.03}}, {"eV": 1.37, "spin": "both", "filling": 0.0, "share_on_the_near_atoms": 0.45, "largest_shares": {"In41": 0.11, "Ga63": 0.08, "Ga48": 0.07, "As53": 0.02}}], "included_correction_for_periodic_images_eV": 0.3, "near_atoms_angstrom": {"Ga48": [-1.67, -1.84, -1.86], "Ga63": [-1.67, 1.86, 1.85], "In58": [1.91, -1.74, 1.78], "In41": [1.92, 1.77, -1.76], "As52": [-2.74, -2.95, 0.02], "As51": [-2.74, 2.97, -0.02], "As36": [-2.74, 0.01, -2.97], "As68": [-2.75, 0.02, 2.97], "As72": [-0.04, -2.93, 2.94], "As39": [-0.04, 2.93, -2.94], "As40": [0.04, -3.04, -3.05], "As71": [0.05, 3.04, 3.04], "As50": [3.22, -2.98, -0.05], "As66": [3.21, 0.11, 3.0], "As34": [3.21, -0.07, -3.0], "As49": [3.23, 3.02, 0.06], "Ga80": [-1.35, -1.43, 4.47]}}, "change of HSE06's formation energy in a cell of twice the area, eV": 0.0}, {"charge": "+2", "formation_energy_eV": {"HSE06": 2.65, "HISS": 2.7}, "in_HSE06": {"net_spin_moment_mu_B": 1, "atoms": [{"atom": "Ga63", "bonds_angstrom": {"As71": 2.408, "As68": 2.418, "As51": 2.423}, "bond_angles_degrees": [117.4, 117.8, 119.5], "iao_charge": 0.21, "iao_charge_in_the_clean_stack": 0.11}, {"atom": "Ga48", "bonds_angstrom": {"As40": 2.408, "As36": 2.416, "As52": 2.421}, "bond_angles_degrees": [117.9, 118.0, 119.9], "iao_charge": 0.23, "iao_charge_in_the_clean_stack": 0.11}, {"atom": "In41", "bonds_angstrom": {"As34": 2.611, "As49": 2.612, "As39": 2.646}, "bond_angles_degrees": [109.0, 109.2, 109.3], "iao_charge": 0.22, "iao_charge_in_the_clean_stack": 0.24}, {"atom": "In58", "bonds_angstrom": {"As66": 2.607, "As50": 2.614, "As72": 2.647}, "bond_angles_degrees": [108.8, 109.4, 110.2], "iao_charge": 0.21, "iao_charge_in_the_clean_stack": 0.24}], "distances_across_the_defect_angstrom": {"In41–In58": 3.89, "Ga63–In41": 4.6, "Ga63–In58": 4.61, "Ga48–In41": 4.64, "Ga48–In58": 4.65, "Ga63–Ga48": 5.16}, "largest_move_of_a_host_atom_angstrom": {"within 5 Å": 0.59, "beyond": 0.13}, "hirshfeld_spins": {"In41": 0.24, "In58": 0.24, "Ga63": 0.04, "As66": 0.04}, "hyperfine_couplings_MHz": [{"atom": "In58", "isotope": "In-115", "isotropic": 418.9, "principal_values": [346.6, 349.5, 560.5]}, {"atom": "In41", "isotope": "In-115", "isotropic": 411.1, "principal_values": [338.2, 341.6, 553.5]}, {"atom": "As66", "isotope": "As-75", "isotropic": 7.0, "principal_values": [-9.2, -7.2, 37.3]}, {"atom": "Ga48", "isotope": "Ga-69", "isotropic": 32.2, "principal_values": [29.9, 30.1, 36.7]}], "localised_orbitals": [{"eV": 0.12, "spin": "down", "filling": 0.0, "share_on_the_near_atoms": 0.73, "largest_shares": {"In58": 0.2, "In41": 0.2, "Ga63": 0.06, "As66": 0.04}}, {"eV": 0.99, "spin": "up", "filling": 0.0, "share_on_the_near_atoms": 0.55, "largest_shares": {"In41": 0.16, "In58": 0.1, "Ga48": 0.06, "As39": 0.04}}, {"eV": 1.14, "spin": "down", "filling": 0.0, "share_on_the_near_atoms": 0.42, "largest_shares": {"Ga48": 0.12, "In41": 0.09, "Ga45": 0.03, "In44": 0.03}}], "included_correction_for_periodic_images_eV": 0.13, "near_atoms_angstrom": {"In58": [1.68, -1.35, 1.39], "In41": [1.67, 1.38, -1.37], "Ga63": [-1.62, 1.84, 1.8], "Ga48": [-1.65, -1.83, -1.83], "As72": [0.02, -2.83, 2.83], "As39": [0.02, 2.84, -2.84], "As68": [-2.75, 0.03, 2.95], "As36": [-2.74, 0.0, -2.96], "As52": [-2.75, -2.96, 0.01], "As51": [-2.74, 2.98, -0.01], "As40": [0.05, -3.05, -3.04], "As71": [0.06, 3.05, 3.03], "As34": [3.18, -0.06, -2.94], "As50": [3.19, -2.94, -0.04], "As66": [3.18, 0.09, 2.95], "As49": [3.19, 2.97, 0.04], "Ga80": [-1.33, -1.43, 4.41]}}, "change of HSE06's formation energy in a cell of twice the area, eV": 0.02}, {"charge": "+1", "formation_energy_eV": {"HSE06": 2.1, "HISS": 2.33, "r²SCAN": 2.28}, "in_HSE06": {"net_spin_moment_mu_B": 0, "atoms": [{"atom": "Ga63", "bonds_angstrom": {"As71": 2.41, "As68": 2.42, "As51": 2.421}, "bond_angles_degrees": [117.6, 117.8, 118.7], "iao_charge": 0.21, "iao_charge_in_the_clean_stack": 0.11}, {"atom": "Ga48", "bonds_angstrom": {"As40": 2.411, "As36": 2.417, "As52": 2.42}, "bond_angles_degrees": [117.9, 118.2, 119.5], "iao_charge": 0.23, "iao_charge_in_the_clean_stack": 0.11}, {"atom": "In41", "bonds_angstrom": {"As49": 2.675, "As34": 2.68, "As39": 2.742, "In58": 3.05}, "bond_angles_degrees": [98.7, 99.2, 99.6, 100.6, 101.3, 149.0], "iao_charge": 0.12, "iao_charge_in_the_clean_stack": 0.24}, {"atom": "In58", "bonds_angstrom": {"As66": 2.669, "As50": 2.681, "As72": 2.74, "In41": 3.05}, "bond_angles_degrees": [98.4, 99.7, 100.2, 100.8, 101.2, 148.5], "iao_charge": 0.12, "iao_charge_in_the_clean_stack": 0.24}], "distances_across_the_defect_angstrom": {"In41–In58": 3.05, "Ga63–In41": 4.28, "Ga63–In58": 4.3, "Ga48–In41": 4.35, "Ga48–In58": 4.35, "Ga63–Ga48": 5.15}, "new_bonds_angstrom": {"In41–In58": 3.05}, "largest_move_of_a_host_atom_angstrom": {"within 5 Å": 0.58, "beyond": 0.2}, "localised_orbitals": [{"eV": 1.19, "spin": "both", "filling": 0.0, "share_on_the_near_atoms": 0.47, "largest_shares": {"Ga48": 0.14, "In41": 0.07, "In58": 0.06, "Ga45": 0.03}}, {"eV": 1.38, "spin": "both", "filling": 0.0, "share_on_the_near_atoms": 0.42, "largest_shares": {"Ga48": 0.09, "In41": 0.08, "In58": 0.05, "Ga63": 0.04}}, {"eV": 1.65, "spin": "both", "filling": 0.0, "share_on_the_near_atoms": 0.43, "largest_shares": {"Ga63": 0.11, "In58": 0.05, "Ga48": 0.04, "In41": 0.04}}], "included_correction_for_periodic_images_eV": 0.04, "near_atoms_angstrom": {"In41": [1.49, 1.09, -1.07], "In58": [1.5, -1.06, 1.09], "Ga63": [-1.6, 1.83, 1.79], "Ga48": [-1.64, -1.84, -1.82], "As72": [0.08, -2.73, 2.73], "As39": [0.07, 2.74, -2.74], "As68": [-2.75, 0.04, 2.94], "As36": [-2.74, -0.01, -2.94], "As52": [-2.76, -2.97, 0.0], "As51": [-2.75, 2.98, -0.01], "As34": [3.14, -0.01, -2.87], "As66": [3.14, 0.04, 2.88], "As50": [3.14, -2.88, 0.01], "As49": [3.14, 2.91, -0.01], "As40": [0.06, -3.05, -3.02], "As71": [0.07, 3.06, 3.02], "Ga80": [-1.3, -1.43, 4.35]}}, "change of HSE06's formation energy in a cell of twice the area, eV": 0.04}, {"charge": "0", "formation_energy_eV": {"HSE06": 2.88, "HISS": 3.33, "r²SCAN": 2.79}, "in_HSE06": {"net_spin_moment_mu_B": 1, "atoms": [{"atom": "Ga63", "bonds_angstrom": {"As71": 2.415, "As51": 2.418, "As68": 2.424}, "bond_angles_degrees": [117.6, 117.7, 119.0], "iao_charge": 0.21, "iao_charge_in_the_clean_stack": 0.11}, {"atom": "Ga48", "bonds_angstrom": {"As40": 2.488, "As52": 2.498, "As36": 2.519}, "bond_angles_degrees": [107.1, 108.2, 108.4], "iao_charge": 0.0, "iao_charge_in_the_clean_stack": 0.11}, {"atom": "In41", "bonds_angstrom": {"As49": 2.679, "As34": 2.681, "As39": 2.734, "In58": 3.014}, "bond_angles_degrees": [99.0, 99.8, 99.9, 100.1, 102.9, 147.3], "iao_charge": 0.13, "iao_charge_in_the_clean_stack": 0.24}, {"atom": "In58", "bonds_angstrom": {"As50": 2.689, "As66": 2.714, "As72": 2.756, "In41": 3.014}, "bond_angles_degrees": [97.0, 97.7, 97.9, 99.9, 102.3, 151.5], "iao_charge": 0.12, "iao_charge_in_the_clean_stack": 0.24}], "distances_across_the_defect_angstrom": {"In41–In58": 3.01, "Ga48–In58": 3.65, "Ga48–In41": 3.81, "Ga63–In58": 4.28, "Ga63–In41": 4.29, "Ga63–Ga48": 4.68}, "new_bonds_angstrom": {"In41–In58": 3.01}, "largest_move_of_a_host_atom_angstrom": {"within 5 Å": 0.65, "beyond": 0.22}, "hirshfeld_spins": {"Ga48": 0.34, "In41": 0.07, "As40": 0.06, "As52": 0.06}, "hyperfine_couplings_MHz": [{"atom": "Ga48", "isotope": "Ga-69", "isotropic": 1970.1, "principal_values": [1905.3, 1906.2, 2098.8]}, {"atom": "In41", "isotope": "In-115", "isotropic": 771.3, "principal_values": [751.6, 762.6, 799.8]}, {"atom": "As52", "isotope": "As-75", "isotropic": 176.8, "principal_values": [160.7, 165.8, 203.9]}, {"atom": "As40", "isotope": "As-75", "isotropic": 140.8, "principal_values": [122.3, 126.5, 173.5]}], "localised_orbitals": [{"eV": 0.38, "spin": "up", "filling": 1.0, "share_on_the_near_atoms": 0.63, "largest_shares": {"Ga48": 0.27, "In41": 0.07, "As52": 0.06, "As36": 0.06}}, {"eV": 1.13, "spin": "down", "filling": 0.0, "share_on_the_near_atoms": 0.54, "largest_shares": {"Ga48": 0.22, "In41": 0.07, "As52": 0.05, "As40": 0.04}}, {"eV": 1.42, "spin": "up", "filling": 0.0, "share_on_the_near_atoms": 0.45, "largest_shares": {"In41": 0.09, "In58": 0.08, "Ga63": 0.07, "As72": 0.03}}, {"eV": 1.47, "spin": "down", "filling": 0.0, "share_on_the_near_atoms": 0.43, "largest_shares": {"In41": 0.08, "Ga63": 0.07, "In58": 0.07, "Ga48": 0.04}}], "included_correction_for_periodic_images_eV": 0.0, "near_atoms_angstrom": {"In58": [1.43, -1.06, 1.0], "In41": [1.49, 1.1, -1.09], "Ga48": [-1.24, -1.53, -1.45], "Ga63": [-1.62, 1.84, 1.78], "As72": [0.06, -2.73, 2.72], "As39": [0.06, 2.75, -2.74], "As36": [-2.68, -0.05, -2.89], "As52": [-2.72, -2.94, -0.03], "As68": [-2.76, 0.03, 2.93], "As51": [-2.76, 2.99, -0.02], "As66": [3.1, 0.02, 2.84], "As40": [0.03, -3.03, -2.98], "As50": [3.13, -2.88, -0.01], "As34": [3.14, -0.02, -2.88], "As71": [0.06, 3.06, 3.01], "As49": [3.15, 2.92, -0.02], "Ga80": [-1.31, -1.43, 4.33]}}, "change of HSE06's formation energy in a cell of twice the area, eV": 0.12, "higher_forms_without_the_electronic_search": {"r²SCAN": [{"eV_higher": 0.18, "net_spin_moment_mu_B": 1, "new_bonds_angstrom": {"In41–In58": 3.0}}]}}, {"charge": "−1", "formation_energy_eV": {"HSE06": 3.56, "HISS": 4.28, "r²SCAN": 3.25}, "in_HSE06": {"net_spin_moment_mu_B": 0, "atoms": [{"atom": "Ga63", "bonds_angstrom": {"As71": 2.415, "As51": 2.421, "As68": 2.435}, "bond_angles_degrees": [117.4, 118.2, 118.5], "iao_charge": 0.21, "iao_charge_in_the_clean_stack": 0.11}, {"atom": "Ga48", "bonds_angstrom": {"As52": 2.493, "As40": 2.521, "As36": 2.63, "In58": 2.829}, "bond_angles_degrees": [99.1, 102.8, 103.5, 107.2, 109.1, 133.5], "iao_charge": -0.05, "iao_charge_in_the_clean_stack": 0.11}, {"atom": "In41", "bonds_angstrom": {"As49": 2.629, "As34": 2.709, "As39": 2.727, "In58": 2.941}, "bond_angles_degrees": [96.9, 99.0, 101.7, 102.7, 114.7, 135.1], "iao_charge": 0.09, "iao_charge_in_the_clean_stack": 0.24}, {"atom": "In58", "bonds_angstrom": {"As50": 2.75, "As72": 2.822, "Ga48": 2.829, "In41": 2.941}, "bond_angles_degrees": [85.5, 93.7, 96.8, 103.8, 106.6, 161.0], "iao_charge": 0.09, "iao_charge_in_the_clean_stack": 0.24}, {"atom": "As66", "bonds_angstrom": {"Ga61": 2.481, "Ga78": 2.493, "In73": 2.607}, "bond_angles_degrees": [101.5, 103.9, 105.7], "iao_charge": -0.19, "iao_charge_in_the_clean_stack": -0.17}], "distances_across_the_defect_angstrom": {"Ga48–In58": 2.83, "In41–In58": 2.94, "Ga48–In41": 3.92, "Ga63–In58": 4.12, "Ga63–In41": 4.28, "Ga63–Ga48": 4.62}, "new_bonds_angstrom": {"In41–In58": 2.94, "Ga48–In58": 2.83}, "broken_bonds_angstrom": {"In58–As66": 3.04}, "largest_move_of_a_host_atom_angstrom": {"within 5 Å": 1.11, "beyond": 0.24}, "localised_orbitals": [{"eV": 0.41, "spin": "both", "filling": 1.0, "share_on_the_near_atoms": 0.63, "largest_shares": {"Ga48": 0.15, "In41": 0.13, "In58": 0.09, "As52": 0.05}}, {"eV": 1.59, "spin": "both", "filling": 0.0, "share_on_the_near_atoms": 0.36, "largest_shares": {"Ga63": 0.1, "In58": 0.05, "In41": 0.05, "Ga48": 0.02}}], "included_correction_for_periodic_images_eV": 0.0, "near_atoms_angstrom": {"In58": [1.02, -1.11, 0.61], "In41": [1.56, 1.26, -1.05], "Ga48": [-1.08, -1.64, -1.21], "Ga63": [-1.61, 1.85, 1.77], "As36": [-2.56, -0.11, -2.76], "As72": [0.05, -2.73, 2.71], "As39": [0.08, 2.8, -2.75], "As68": [-2.76, 0.04, 2.91], "As66": [2.97, -0.1, 2.7], "As51": [-2.76, 3.01, -0.02], "As52": [-2.78, -3.01, 0.0], "As50": [3.06, -2.83, -0.02], "As34": [3.14, 0.02, -2.87], "As40": [0.02, -3.06, -2.98], "As71": [0.07, 3.06, 3.01], "As49": [3.22, 2.99, 0.01], "Ga80": [-1.32, -1.44, 4.32], "In73": [1.66, 1.42, 4.36], "Ga61": [4.47, 1.47, 1.51], "Ga78": [4.44, -1.38, 4.27]}}, "change of HSE06's formation energy in a cell of twice the area, eV": 0.27, "higher_forms_without_the_electronic_search": {"HSE06": [{"eV_higher": 0.15, "net_spin_moment_mu_B": 0, "new_bonds_angstrom": {"In41–Ga48": 2.84, "In41–In58": 2.95}, "broken_bonds_angstrom": {"In41–As49": 3.1}}], "r²SCAN": [{"eV_higher": 0.08, "net_spin_moment_mu_B": 0, "new_bonds_angstrom": {"In41–In58": 3.2, "Ga48–In58": 2.89}}, {"eV_higher": 0.15, "net_spin_moment_mu_B": 0, "new_bonds_angstrom": {"In41–Ga48": 2.84, "In41–In58": 2.94}, "broken_bonds_angstrom": {"In41–As49": 3.08}}, {"eV_higher": 0.36, "net_spin_moment_mu_B": 0, "new_bonds_angstrom": {"In41–In58": 2.92, "In58–Ga63": 2.78}, "broken_bonds_angstrom": {"As50–In58": 3.23}}]}}, {"charge": "−2", "formation_energy_eV": {"HSE06": 4.72, "HISS": 5.69, "r²SCAN": 4.1}, "in_HSE06": {"net_spin_moment_mu_B": 1, "atoms": [{"atom": "Ga63", "bonds_angstrom": {"As71": 2.475, "As68": 2.516, "As51": 2.555, "In58": 2.953}, "bond_angles_degrees": [97.7, 104.9, 105.4, 109.7, 111.8, 126.3], "iao_charge": 0.01, "iao_charge_in_the_clean_stack": 0.11}, {"atom": "Ga48", "bonds_angstrom": {"As52": 2.499, "As40": 2.506, "As36": 2.595, "In58": 2.748}, "bond_angles_degrees": [102.3, 102.9, 104.1, 109.0, 111.7, 125.9], "iao_charge": -0.05, "iao_charge_in_the_clean_stack": 0.11}, {"atom": "In41", "bonds_angstrom": {"As49": 2.621, "As34": 2.676, "As39": 2.692, "In58": 2.955}, "bond_angles_degrees": [103.7, 104.5, 104.6, 105.6, 111.4, 125.1], "iao_charge": 0.15, "iao_charge_in_the_clean_stack": 0.24}, {"atom": "In58", "bonds_angstrom": {"Ga48": 2.748, "As72": 2.859, "Ga63": 2.953, "In41": 2.955}, "bond_angles_degrees": [82.5, 89.1, 94.2, 99.7, 100.1, 170.5], "iao_charge": 0.05, "iao_charge_in_the_clean_stack": 0.24}, {"atom": "As50", "bonds_angstrom": {"Ga46": 2.465, "Ga62": 2.516, "In42": 2.612}, "bond_angles_degrees": [101.2, 105.1, 105.3], "iao_charge": -0.19, "iao_charge_in_the_clean_stack": -0.17}, {"atom": "As66", "bonds_angstrom": {"Ga61": 2.476, "Ga78": 2.49, "In73": 2.61}, "bond_angles_degrees": [101.9, 103.2, 104.1], "iao_charge": -0.2, "iao_charge_in_the_clean_stack": -0.17}], "distances_across_the_defect_angstrom": {"Ga48–In58": 2.75, "Ga63–In58": 2.95, "In41–In58": 2.95, "Ga63–In41": 3.89, "Ga48–In41": 4.0, "Ga63–Ga48": 4.18}, "new_bonds_angstrom": {"In41–In58": 2.95, "Ga48–In58": 2.75, "In58–Ga63": 2.95}, "broken_bonds_angstrom": {"As50–In58": 3.15, "In58–As66": 3.18}, "largest_move_of_a_host_atom_angstrom": {"within 5 Å": 1.47, "beyond": 0.28}, "hirshfeld_spins": {"Ga63": 0.16, "In41": 0.16, "In58": 0.12, "As68": 0.06}, "hyperfine_couplings_MHz": [{"atom": "In41", "isotope": "In-115", "isotropic": 1714.0, "principal_values": [1658.0, 1667.0, 1817.0]}, {"atom": "Ga63", "isotope": "Ga-69", "isotropic": 805.8, "principal_values": [763.7, 767.6, 886.1]}, {"atom": "In58", "isotope": "In-115", "isotropic": -287.3, "principal_values": [-343.0, -331.0, -187.9]}, {"atom": "As68", "isotope": "As-75", "isotropic": 143.8, "principal_values": [124.1, 127.3, 180.1]}], "localised_orbitals": [{"eV": 0.39, "spin": "up", "filling": 1.0, "share_on_the_near_atoms": 0.61, "largest_shares": {"Ga48": 0.14, "In58": 0.09, "As66": 0.07, "Ga63": 0.05}}, {"eV": 0.48, "spin": "down", "filling": 1.0, "share_on_the_near_atoms": 0.62, "largest_shares": {"Ga48": 0.15, "In58": 0.1, "As66": 0.07, "In41": 0.05}}, {"eV": 0.68, "spin": "up", "filling": 1.0, "share_on_the_near_atoms": 0.65, "largest_shares": {"In41": 0.14, "Ga63": 0.12, "In58": 0.1, "As34": 0.05}}, {"eV": 1.24, "spin": "down", "filling": 0.0, "share_on_the_near_atoms": 0.62, "largest_shares": {"In41": 0.13, "Ga63": 0.13, "In58": 0.1, "As34": 0.05}}], "included_correction_for_periodic_images_eV": 0.06, "near_atoms_angstrom": {"In58": [0.6, -0.76, 0.67], "Ga48": [-1.12, -1.62, -1.29], "In41": [1.6, 1.31, -1.19], "Ga63": [-1.16, 1.44, 1.56], "As72": [0.04, -2.7, 2.69], "As36": [-2.59, -0.1, -2.79], "As51": [-2.63, 2.89, 0.06], "As39": [0.06, 2.82, -2.79], "As66": [2.95, -0.1, 2.7], "As68": [-2.75, 0.06, 2.93], "As50": [2.99, -2.73, 0.1], "As52": [-2.77, -3.0, -0.02], "As40": [0.03, -3.08, -2.97], "As71": [0.04, 3.04, 3.02], "As34": [3.18, -0.02, -2.89], "As49": [3.21, 2.98, 0.03], "Ga80": [-1.37, -1.45, 4.31], "In73": [1.67, 1.46, 4.35], "In42": [1.68, -4.41, -1.42], "Ga61": [4.48, 1.45, 1.52], "Ga46": [4.51, -1.54, -1.43], "Ga78": [4.44, -1.36, 4.25], "Ga62": [4.46, -4.3, 1.41]}}, "change of HSE06's formation energy in a cell of twice the area, eV": 0.11, "higher_forms_without_the_electronic_search": {"r²SCAN": [{"eV_higher": 0.13, "net_spin_moment_mu_B": 1, "new_bonds_angstrom": {"In41–Ga48": 2.76, "In41–In58": 2.97, "In41–Ga63": 2.83}, "broken_bonds_angstrom": {"As34–In41": 3.14, "In41–As49": 3.24}}, {"eV_higher": 0.51, "net_spin_moment_mu_B": 1, "new_bonds_angstrom": {"In41–Ga63": 2.65, "Ga48–Ga63": 2.44, "In58–Ga63": 2.73}, "broken_bonds_angstrom": {"As51–Ga63": 3.69, "Ga63–As68": 3.56, "Ga63–As71": 4.0}}, {"eV_higher": 0.59, "net_spin_moment_mu_B": 1, "new_bonds_angstrom": {"In41–In58": 2.92, "Ga48–In58": 2.85}}]}}, {"charge": "−3", "formation_energy_eV": {"HSE06": 5.67, "HISS": 6.8, "r²SCAN": 4.83}, "in_HSE06": {"net_spin_moment_mu_B": 0, "atoms": [{"atom": "Ga63", "bonds_angstrom": {"As71": 2.487, "As68": 2.493, "As51": 2.567, "In58": 2.663}, "bond_angles_degrees": [102.7, 103.1, 107.1, 111.5, 113.1, 119.2], "iao_charge": -0.04, "iao_charge_in_the_clean_stack": 0.11}, {"atom": "Ga48", "bonds_angstrom": {"As52": 2.499, "As40": 2.51, "As36": 2.574, "In58": 2.679}, "bond_angles_degrees": [102.6, 103.9, 105.9, 109.1, 115.6, 119.1], "iao_charge": -0.04, "iao_charge_in_the_clean_stack": 0.11}, {"atom": "In41", "bonds_angstrom": {"As49": 2.636, "As34": 2.653, "As39": 2.733, "In58": 2.807}, "bond_angles_degrees": [101.8, 104.1, 105.2, 112.7, 115.0, 116.6], "iao_charge": 0.1, "iao_charge_in_the_clean_stack": 0.24}, {"atom": "In58", "bonds_angstrom": {"Ga63": 2.663, "Ga48": 2.679, "In41": 2.807, "As72": 2.993}, "bond_angles_degrees": [93.4, 96.6, 98.0, 100.4, 104.1, 156.6], "iao_charge": 0.0, "iao_charge_in_the_clean_stack": 0.24}, {"atom": "As50", "bonds_angstrom": {"Ga46": 2.461, "Ga62": 2.475, "In42": 2.606}, "bond_angles_degrees": [100.2, 103.8, 105.3], "iao_charge": -0.22, "iao_charge_in_the_clean_stack": -0.17}, {"atom": "As66", "bonds_angstrom": {"Ga61": 2.48, "Ga78": 2.484, "In73": 2.612}, "bond_angles_degrees": [101.7, 102.7, 103.9], "iao_charge": -0.2, "iao_charge_in_the_clean_stack": -0.17}], "distances_across_the_defect_angstrom": {"Ga63–In58": 2.66, "Ga48–In58": 2.68, "In41–In58": 2.81, "Ga48–In41": 3.99, "Ga63–In41": 4.08, "Ga63–Ga48": 4.21}, "new_bonds_angstrom": {"In41–In58": 2.81, "Ga48–In58": 2.68, "In58–Ga63": 2.66}, "broken_bonds_angstrom": {"As50–In58": 3.55, "In58–As66": 3.35}, "largest_move_of_a_host_atom_angstrom": {"within 5 Å": 1.84, "beyond": 0.32}, "localised_orbitals": [{"eV": 0.54, "spin": "both", "filling": 1.0, "share_on_the_near_atoms": 0.6, "largest_shares": {"Ga48": 0.14, "In58": 0.1, "As66": 0.07, "Ga63": 0.05}}, {"eV": 0.78, "spin": "both", "filling": 1.0, "share_on_the_near_atoms": 0.65, "largest_shares": {"In41": 0.15, "In58": 0.12, "Ga63": 0.08, "As34": 0.05}}], "included_correction_for_periodic_images_eV": 0.16, "near_atoms_angstrom": {"In58": [0.33, -0.48, 0.59], "Ga48": [-1.17, -1.6, -1.32], "In41": [1.67, 1.2, -1.21], "Ga63": [-1.24, 1.39, 1.65], "As72": [0.06, -2.64, 2.65], "As36": [-2.61, -0.08, -2.82], "As51": [-2.63, 2.88, 0.09], "As39": [0.11, 2.8, -2.78], "As66": [2.93, -0.11, 2.68], "As52": [-2.78, -2.99, -0.01], "As50": [3.03, -2.74, 0.14], "As68": [-2.85, 0.06, 3.02], "As40": [0.05, -3.07, -2.95], "As71": [0.0, 3.04, 3.03], "As49": [3.21, 2.97, 0.0], "As34": [3.26, -0.04, -2.93], "Ga80": [-1.38, -1.46, 4.29], "In73": [1.65, 1.46, 4.33], "In42": [1.71, -4.39, -1.38], "Ga61": [4.47, 1.45, 1.52], "Ga46": [4.53, -1.58, -1.42], "Ga78": [4.42, -1.36, 4.23], "Ga62": [4.48, -4.33, 1.37]}}, "change of HSE06's formation energy in a cell of twice the area, eV": 0.21, "higher_forms_without_the_electronic_search": {"r²SCAN": [{"eV_higher": 0.31, "net_spin_moment_mu_B": 0, "new_bonds_angstrom": {"In41–Ga63": 2.56, "Ga48–Ga63": 2.41, "In58–Ga63": 2.56}, "broken_bonds_angstrom": {"As51–Ga63": 3.96, "Ga63–As68": 3.84, "Ga63–As71": 4.16}}]}}], "charges_tried_and_not_held": {"r²SCAN": {"+2": "a hole lay in the stack's own filled states, wholly or in part", "−4": "an electron lay in the stack's own empty states, wholly or in part"}}, "agreement_of_the_functionals": {"formation_energies_of_one_sign": "7 of 7"}, "run_times": ["r²SCAN relaxation in our DFT code, 28 runs (191 to 192 atoms): 85 to 1,510 s each on 16 vCPUs (AMD EPYC, Intel Xeon, Intel Xeon 6975P-C).", "search of the defect's forms with the learned potential PET-MAD, 2 runs (191 atoms): 221 to 253 s each on 16 vCPUs (AMD EPYC).", "r²SCAN single point with a search for lower states in our DFT code, 7 runs (191 to 192 atoms): 127 to 877 s each on 32 vCPUs (AMD EPYC, Intel Xeon).", "r²SCAN rough single points on the proposed forms in our DFT code, 3 runs (191 atoms): 133 to 811 s each on 16 vCPUs (AMD EPYC, Intel Xeon).", "r²SCAN relaxation in our DFT code, 24 runs (191 atoms): 219 to 1,053 s each on 32 vCPUs (AMD EPYC, AMD EPYC 9755, Intel Xeon).", "r²SCAN relaxation in our DFT code, 8 runs (191 to 192 atoms): 14 to 37 s each on one H100.", "relaxations with a learned potential, and not DFT, 12 runs (191 atoms): 3 to 12 s each on one shared H100.", "HSE06 relaxation in our DFT code, 11 runs (191 to 192 atoms): 240 to 1,195 s each on 32 vCPUs (AMD EPYC, AMD EPYC 9755, Intel Xeon).", "HSE06 single point with a search for lower states in our DFT code (192 atoms): 58 s on one H200.", "HSE06 relaxation in our DFT code, 11 runs (191 to 384 atoms): 32 to 157 s each on one H100.", "HSE06 single point with a search for lower states in our DFT code, 17 runs (191 atoms): 59 to 73 s each on one H100.", "HISS single point with a search for lower states in our DFT code, 8 runs (191 to 192 atoms): 73 to 95 s each on one H100.", "TASK single point with a search for lower states in our DFT code, 7 runs (191 atoms): 16 to 32 s each on one H100.", "TASK single point with a search for lower states in our DFT code (192 atoms): 143 s on 32 vCPUs (AMD EPYC)."]}